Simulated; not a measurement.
{"formula": "TaMnCoIr", "space_group": "Pmmm", "property": "magnetocrystalline anisotropy and orbital moments", "method": {"name": "r²SCAN with spin–orbit coupling, in the projected form, by second variation, summed by tetrahedra", "program": "dft", "known_error": "On 20 ferromagnetic metals in our tests, given their measured structures and orders, it had the measured easy direction for 16 and the anisotropy constant within a factor of two for 10, but another order can reverse its sign. r²SCAN has no unique form for spins that can tilt. On 60 random magnets with small cells, in the DFT code but with smearing, older PAW data and coarser k-meshes, the spin–orbit part in its multicollinear form, which we trust less, differed from the projected form's by a median of 21%, and had the other sign for 6. In the projected form, second variation came within 10% of self-consistent runs for 56 of the 58 of those that had both."}, "notes": ["These values belong to the calculated collinear order, which may well not be the real one, and another order would have others.", "The anisotropy field is 2K/M, the magnetic hardness is √(K/μ₀M²), and the bound on the energy product is for a coercivity as large as that field.", "With so heavy an element, second variation can be a third off a self-consistent result.", "The anisotropy is for 0 K, and includes the dipolar energy. We haven't tested the orbital moments against measurements.", "The remaining notes are on the crystal's structure and ground state.", "r²SCAN puts the magnetic metals Cr, Fe and Co too low in energy beside many of their compounds, so one that has been made can seem unstable, most of all where that element is among its competing phases.", "r²SCAN can give a metal moments that are too large, or that the real one lacks, and can choose the wrong order."], "caution": "The crystal's structure or ground state is in some doubt; see the notes after the results.", "structure": {"cell": {"a": 3.093, "b": 4.349, "c": 4.305}, "sites": [["Ta", "1a", 0, 0, 0], ["Mn", "1g", 0, 0.5, 0.5], ["Co", "1f", 0.5, 0.5, 0], ["Ir", "1d", 0.5, 0, 0.5]], "relaxed_in": "r²SCAN", "starting_structure": "a calculated one from the Alexandria database"}, "values": {"anisotropy_constant_MJ_per_m3": 9.83, "anisotropy_energy_meV_per_magnetic_atom": 1.8, "easy_axis": "c", "hard_axis": "b", "direction_is_clear_of_the_k_point_error": true, "anisotropy_field_T": 21, "magnetic_hardness_parameter": 3.04, "bound_on_the_energy_product_kJ_per_m3": 266, "spin_magnetisation_T": 1.16, "orbital_moments_μB": {"spins along c": {"Ta": 0.052, "Mn": 0.048, "Co": 0.09, "Ir": 0.03}, "spins along a": {"Ta": 0.007, "Mn": 0.037, "Co": 0.069, "Ir": 0.028}}}, "ground_state": {"method": "r²SCAN", "program": "dft", "energy_above_hull_meV_per_atom": 63, "magnetic_order": "ferromagnetic"}, "notes_on_the_results": {"notes": ["Spin–orbit coupling is added to the collinear state by second variation. In r²SCAN the spin moments within atomic spheres are Ta −0.05, Mn 3.79, Co 1.69, Ir 0.43 μB. The magnetic atoms are taken to be those of Mn and Co.", "The easiest direction is c. Spins along a cost 1.78 meV per magnetic atom more, and along b, the hardest, 2.02. The barrier between the first two is K = 9.83 MJ/m³, to within about 0.20 from the k-points and how they are summed.", "In meV per magnetic atom, the energy along a less that along c is made of +1.79 from spin–orbit coupling in second variation with smearing, −0.01 from removing the smearing and −0.01 from the dipolar fields between the atoms (without a sample's shape). Half the change in each element's spin–orbit energy is Ta +0.87, Mn +0.28, Co −0.03, Ir +0.37. That splits what two elements cause together equally between them, and would add up to the first part if second order were exact.", "Orbital moments are means over a site's atoms, projected on orthogonalised (Löwdin) atomic orbitals, in second variation, and positive where parallel to the atom's spin.", "The dipolar part is summed over the spin density of the run without spin–orbit coupling. It leaves out each atom's field on itself, taking an atom to be all the points that lie nearest to it.", "In its projected form, r²SCAN sees the spin density only along the direction that is being tested, so a tilt of the spins away from that direction has no exchange field.", "The finest k-mesh has 5,488 points. The directions' energies are summed on it by tetrahedra, which have no smearing but converge more slowly with the k-mesh. The density, the spin and orbital moments and the elements' shares have a Gaussian smearing of 0.1 eV. The PAW data and the cutoff, of 627 eV, are the defaults of the DFT code.", "The remaining notes are on the crystal's structure and ground state.", "The crystal's relaxation moved far from the starting structure."]}, "run_times": {"this_property": ["r²SCAN single point (4 atoms, 686 k-points, spin-polarised): 23 s on 4 vCPUs (Intel Xeon).", "NumPy and SciPy, dipolar sum over the spin density: 2 s on 4 vCPUs (Intel Xeon).", "r²SCAN single point with force-theorem magnetic anisotropy, continued from the converged state (4 atoms, 686 k-points, 5,488-point k-mesh for the non-self-consistent bands, spin-polarised): 3.0 min on 4 vCPUs (Intel Xeon).", "Together these used 14 vCPU-minutes."]}}